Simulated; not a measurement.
{"formula": "Rb3U4O12", "space_group": "R-3m", "property": "refractive index and optical absorption", "method": {"name": "r²SCAN+U by independent particles, moved to HSE06's gap, without excitons, local fields, phonons or spin–orbit coupling", "program": "dft", "known_error": "We have no test on magnets, and in our tests on 54 other crystals with direct gaps over 1.2 eV, it missed the refractive index measured below the gap by 3% on average."}, "notes": ["In a magnet one shift for all transitions is crude, and those within an ion's own shell, which colour many such crystals, are missing. With uranium, spin–orbit coupling could lower the edge by anything from almost nothing to about 1.2 eV, and no value from this spectrum is corrected for that. If p, d or f levels of uranium form a band edge, spin–orbit coupling mixes them, which can brighten a weak or forbidden transition, though not one that parity forbids. r²SCAN+U misplaces the f levels of uranium, so the transitions from or to them are unreliable.", "Spin–orbit coupling, which is left out, splits a partly filled f shell, and may change the gap and this spectrum markedly.", "The onsets share the error of HSE06's gap. We have no test on such magnets, and in our tests on four magnetic dioxides of actinides HSE06 missed the measured gap by 0.3 eV on average.", "The remaining notes are on the crystal's structure and ground state.", "The ground state's moments on uranium are the spins alone, without the orbital moments that spin–orbit coupling brings. The real moments on uranium, and their order, may be quite different, or they may vanish.", "In our tests on UO₂, CeO₂ and CeF₃, the gap in r²SCAN+U was about 1 to 3 eV too narrow (against the measured gaps in Chen and Kaltsoyannis, J. Phys. Chem. C 126, 11426, 2022; Lukens et al., Chemical Science, 2023; and Itoh et al., Journal of Luminescence, 2009).", "With spin–orbit coupling a gap in r²SCAN+U is usually too narrow, so it needn't be nearer the real one than the gap without.", "r²SCAN+U can choose the wrong magnetic order, or give one to a crystal that really has none.", "With a U, an order of the f orbitals can distort a crystal far more than it really does."], "caution": "The crystal's structure or ground state is in some doubt; see the notes after the results.", "values": {"refractive_index_at_long_wavelengths": 2.05, "electronic_permittivity": 4.19, "refractive_index_at_589_nm": 2.11, "refractive_index_at_589_nm_by_polarisation": {"across c": 2.11, "along c": 2.1}, "birefringence_at_long_wavelengths": 0.003, "birefringence_at_589_nm": 0.004, "abbe_number": 24, "onset_of_direct_absorption_at_1_per_μm_eV": 4.47, "onset_above_band_gap_eV": 1.5, "onset_of_direct_absorption_at_10_per_μm_eV": 4.56, "direct_absorption_at_589_nm_per_μm": 0, "efficiency_of_an_ideal_solar_cell_0.5_μm_thick_by_direct_absorption_percent": 0.2}, "structure": {"cell": {"a": 12.139, "c": 7.452}, "sites": [["Rb", "9d", 0.5, 0, 0.5], ["U", "3a", 0, 0, 0], ["U", "9e", 0.5, 0, 0], ["O", "18g", 0.2543, 0, 0.5], ["O", "18h", 0.0824, 0.9176, 0.1572]], "relaxed_in": "r²SCAN+U (U = 1 eV on uranium)", "starting_structure": "a calculated one from the Alexandria database"}, "ground_state": {"method": "r²SCAN+U", "program": "dft", "energy_above_hull_meV_per_atom": 24, "magnetic_order": "antiferromagnetic"}, "notes_on_the_results": {"notes": ["Every transition is moved up by 1.45 eV, which makes the least direct gap 2.97 eV, as in HSE06. That is also its band gap.", "The transition across r²SCAN+U's least direct gap is forbidden or nearly so: its Kane energy 2|p|²/m is under 0.01 eV. The first transition at that point whose mean Kane energy is 1 eV or more lies 1.58 eV higher.", "Direct absorption that is under 1 per μm, but can still matter in a thick piece, begins at the least direct gap of 2.97 eV.", "The polarisations' onsets lie close together: their spread, from where one reaches 1 per μm to where all do, is 0.04 eV.", "Up to 10 eV, the mean ε₂, smoothed by 0.1 eV, has peaks of 3.8 at 5.8 eV and 7.5 at 7.2 eV.", "Sunlight (AM1.5G) offers 2.0 mA/cm² above the band gap of 2.97 eV, of which a film 500 nm thick on a mirror, with no reflection at its front, absorbs 0.1. With only the radiative loss of a perfect absorber with that gap, a film's efficiency would be 0.2%.", "The remaining notes are on the crystal's structure and ground state.", "The crystal's relaxation began in space group Im-3m with 19 atoms in the primitive cell, and didn't keep that symmetry.", "The ground state's band edges weren't searched for again with spin–orbit coupling, so its gap with that may be too wide."]}, "run_times": {"this_property": ["HSE06 single point with band energies, 2 runs (38 atoms, 3×3×3 k-mesh, bands at 3 k-points, spin-polarised): 8.9 to 9.6 min each on 32 vCPUs (Intel Xeon).", "PBEsol+U single point, 2 runs (38 atoms, 4 k-points, spin-polarised): 30 to 44 s each on 4 vCPUs (Intel Xeon).", "PBEsol+U search for the lowest filling of the orbitals (38 atoms, 4 k-points, spin-polarised, light settings): 98 s on 4 vCPUs (Intel Xeon).", "r²SCAN+U single point with independent-particle optics, 2 runs (38 atoms, 54 k-points, spin-polarised): 35 s (1 k-point for the optics, 153 empty bands) and 3.1 h (224 empty bands, k·p interpolation between the k-points) on 16 vCPUs.", "Together these used 59 vCPU-hours."]}}